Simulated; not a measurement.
{"material": "amorphous SiO₂/largely crystalline HfO₂ with an oxide layer of 75% Zr and 25% Ti", "family": "dipole layers between amorphous silica and largely crystalline hafnia", "design": {"dopant": "Zr", "codopant": "Ti", "share": 25}, "added_cations_1e14_per_cm2": {"Ti": 1.81, "Zr": 5.44}, "method": "Learned potentials made this structure. NEP89 quenched the two films, and PET-MAD relaxed them, and then, with every mass set to 25 u, melted the middle of the stack at 5000 K, held it at 3200 K for 4.5 ps, cooled it to 1400 K in 9 ps and then to 100 K, and relaxed it. r²SCAN at 500 eV (PAW, Γ point, dipole correction) then relaxed it for up to 12 steps, towards 0.12 eV/Å. Atoms tagged 0 stayed where the potentials put them, and those tagged 2 moved as one body. The undoped stacks' and crystalline oxides' values were calculated beforehand in the DFT code, with the same PAW files. A threshold shift is the vacuum step of a blank, which is the same stack with a layer of HfO₂, less this stack's.", "check_against_measurements": "This method missed its check: for six elements, differences between mean shifts were 0.32 V off, where 0.25 was allowed and predicting no change gives 0.44. That supports a large change's direction, and not its size. The other quantities are unchecked. Measured with Ti alone, in other stacks: about +0.25 V for 1 nm of its oxide (Maeng et al., Applied Physics Letters 96, 082905, 2010). No measured shift was compared for Zr.", "limits": "There is no silicon channel, gate metal or fixed charge, and the layer was put at the interface by hand. The potentials have no explicit long-range electrostatics. PET-MAD's energies favour large dipoles more than r²SCAN's do, so it probably exaggerates differences between layers. The slab's free faces can set its gap. The melt's height is fixed by an assumed volume for each oxide, which the added thickness mostly repeats.", "note": "This is one small glass. Its step scatters from glass to glass by 0.6 to 1.2 V, depending on the layer, so only the mean of many is a prediction. A state's shares are as the DFT code divides it among the atoms, and another division would give other shares.", "zero_of_the_shifts": "The blank only adds HfO₂ to HfO₂, which should shift nothing, yet its vacuum step lies 0.26 ± 0.05 V from that of the stack with no layer, for an unknown cause. So the zero of these shifts is unsure by about that much, and those from the blank were mostly more negative than the measured ones. This layer's mean shift is negative from the blank and positive from the stack with no layer, so the calculation doesn't show which way it moves a threshold.", "threshold_shift_of_all_cells_V": {"mean": -0.047, "standard_error": 0.061, "cells": 127, "mean_from_the_stack_with_no_layer": 0.218}, "r2SCAN": {"vacuum_step_hafnia_less_silica_eV": -1.563, "slab_gap_eV": 3.798, "highest_filled_state_shares": {"O": 0.95, "Si": 0.0, "Hf": 0.04, "Ti": 0.0, "Zr": 0.0}, "lowest_empty_state_shares": {"O": 0.21, "Si": 0.0, "Hf": 0.03, "Ti": 0.71, "Zr": 0.04}, "threshold_shift_V": 0.287, "largest_force_left_eV_per_angstrom": 0.086, "dopants": {"Ti": {"effective_coordination_number": 4.5, "oxygen_bond_angstrom": 1.872, "share_of_its_oxygens_on_Si": 0.33, "share_of_its_oxygens_on_Hf": 0.33}, "Zr": {"effective_coordination_number": 5.19, "oxygen_bond_angstrom": 2.057, "share_of_its_oxygens_on_Si": 0.53, "share_of_its_oxygens_on_Hf": 0.4}}, "Si_O_Si_bridges": 39, "oxygens_on_one_Si": 18, "O_O_bonds": 0}, "structure_from_the_learned_potentials": {"cell_angstrom": [10.5, 10.5, 29.0], "elements": "O O O O O O Si O Si Si Si O O O O O Si Si Si O O O O O O Si Si Si O O O Si O O O O Si O O O O Si O O O O Si Si O O Si Si O O Si O O O O O Si Si Si Si O O O Si O O O Si O O Hf O O Hf Hf Hf O O O Hf O O O O Hf O O O Hf O O Hf O O O O Hf O Hf O O Hf O O O O O O Hf Hf Hf O Hf Hf O O O Hf Hf O Hf O O O Hf O Hf O O O O O O O O Hf Hf O O Hf O O O Ti O O O O O Zr Zr O Zr O O Ti O O O O Zr Zr O Zr", "tags": "010001100100101110101101100111011110100001101111011100001100000110101010222211121121122122122121222111221222211122111111122211121211212121222211111111111111111111111111", "positions_angstrom": [[2.609, 7.785, 8.172], [0.156, 7.878, 12.8], [5.663, 5.964, 8.389], [4.306, 8.141, 6.224], [8.296, 1.01, 6.06], [8.701, 7.521, 17.204], [9.551, 2.605, 14.2], [8.242, 5.737, 7.384], [5.286, 4.387, 8.323], [9.681, 4.097, 11.615], [10.488, 8.053, 6.338], [6.395, 3.799, 7.313], [6.971, 5.234, 16.079], [2.153, 3.563, 5.604], [5.248, 3.787, 9.801], [1.095, 9.647, 9.509], [4.945, 8.24, 16.126], [8.825, 5.439, 5.897], [1.261, 8.087, 9.063], [3.838, 4.085, 7.661], [4.222, 1.426, 9.463], [1.665, 5.782, 12.836], [0.274, 1.742, 5.894], [0.045, 2.655, 15.476], [7.551, 8.653, 11.928], [6.728, 1.001, 6.39], [0.624, 3.317, 6.138], [6.579, 9.94, 11.866], [7.598, 6.815, 9.721], [9.552, 0.355, 10.738], [6.477, 1.127, 8.018], [5.445, 0.431, 9.07], [10.218, 3.793, 13.192], [6.202, 10.354, 10.348], [6.437, 8.743, 15.849], [6.797, 8.0, 7.408], [1.071, 3.349, 9.263], [1.538, 8.068, 5.82], [9.853, 0.628, 8.088], [2.889, 5.972, 6.148], [6.051, 10.086, 5.967], [1.468, 7.195, 12.056], [0.951, 1.782, 9.615], [4.785, 4.361, 5.244], [4.062, 1.263, 14.08], [2.598, 3.606, 9.747], [3.968, 2.856, 10.185], [0.106, 0.426, 9.498], [9.567, 6.902, 5.6], [0.176, 4.176, 10.345], [8.853, 1.256, 11.889], [0.089, 8.675, 14.204], [9.976, 4.324, 5.568], [4.895, 9.647, 8.288], [7.15, 6.618, 8.201], [6.222, 2.207, 5.407], [10.409, 10.352, 16.587], [1.208, 7.184, 10.425], [7.487, 4.775, 5.135], [0.604, 3.731, 7.692], [3.409, 4.463, 6.127], [5.507, 8.925, 6.97], [6.265, 3.812, 5.693], [3.202, 1.904, 12.828], [2.771, 8.093, 12.356], [0.049, 7.833, 7.989], [8.718, 2.808, 11.373], [2.859, 7.511, 6.588], [1.384, 9.699, 14.278], [9.984, 9.557, 5.989], [3.744, 9.192, 15.52], [9.77, 0.587, 6.481], [8.866, 3.713, 21.851], [1.873, 8.964, 21.858], [7.117, 10.377, 22.337], [3.617, 1.318, 23.865], [9.286, 2.114, 18.494], [3.55, 1.079, 18.327], [1.98, 3.834, 19.731], [5.368, 2.465, 23.439], [6.84, 3.216, 18.005], [2.605, 0.587, 12.133], [3.622, 9.009, 23.817], [0.327, 1.658, 17.191], [5.162, 3.739, 14.821], [1.87, 6.242, 22.049], [7.119, 6.568, 23.861], [1.611, 2.243, 18.631], [7.118, 5.127, 22.335], [1.869, 3.714, 21.854], [2.265, 2.879, 13.704], [5.371, 3.711, 21.852], [3.618, 10.377, 22.34], [3.53, 7.697, 19.934], [8.868, 8.962, 21.855], [7.322, 6.102, 18.031], [0.12, 6.568, 23.863], [5.367, 0.99, 22.051], [7.119, 1.319, 23.861], [2.702, 4.118, 15.862], [0.111, 6.521, 17.371], [9.079, 5.175, 18.247], [8.867, 2.465, 23.436], [3.62, 3.76, 23.811], [4.643, 6.763, 15.483], [1.871, 7.713, 23.441], [1.869, 0.992, 22.05], [0.118, 1.32, 23.863], [3.62, 6.566, 23.861], [3.922, 2.59, 19.548], [0.018, 7.59, 19.361], [3.661, 5.008, 20.188], [0.118, 10.378, 22.339], [3.619, 5.127, 22.335], [8.872, 8.728, 19.757], [2.051, 10.138, 18.251], [5.553, 3.785, 19.682], [3.535, 6.374, 18.488], [7.112, 2.389, 20.205], [7.043, 7.677, 19.362], [2.351, 1.208, 16.388], [5.369, 7.714, 23.437], [1.869, 2.464, 23.439], [0.118, 9.01, 23.814], [5.306, 9.017, 19.673], [3.618, 10.243, 20.178], [5.321, 5.386, 18.3], [8.868, 0.989, 22.049], [1.702, 8.831, 19.729], [5.367, 8.962, 21.852], [7.319, 1.057, 18.66], [7.09, 10.109, 20.262], [5.369, 6.239, 22.046], [0.112, 4.4, 20.27], [7.116, 9.01, 23.811], [9.027, 5.528, 11.816], [7.119, 3.761, 23.813], [5.269, 9.616, 12.72], [0.116, 3.761, 23.81], [0.118, 5.129, 22.336], [8.869, 7.714, 23.44], [8.869, 6.241, 22.049], [1.785, 5.289, 18.35], [8.788, 3.698, 19.698], [7.418, 0.958, 16.516], [0.177, 5.355, 15.814], [9.098, 9.211, 14.456], [3.462, 2.532, 15.482], [5.423, 0.147, 18.409], [4.691, 2.127, 16.821], [0.489, 7.881, 15.627], [9.739, 1.301, 13.259], [4.761, 8.038, 17.748], [7.511, 6.741, 11.676], [1.336, 4.606, 14.435], [8.055, 2.94, 14.62], [8.265, 9.482, 16.242], [8.526, 9.953, 18.258], [7.213, 5.034, 20.111], [5.75, 5.484, 14.745], [4.059, 2.768, 11.783], [1.972, 7.691, 17.655], [7.418, 0.729, 12.369], [0.073, 9.99, 20.262], [6.618, 2.859, 16.044], [3.394, 9.679, 13.332], [6.322, 5.992, 13.111], [1.771, 9.382, 16.355]]}, "structure_after_r2SCAN": {"cell_angstrom": [10.5, 10.5, 29.0], "elements": "O O O O O O Si O Si Si Si O O O O O Si Si Si O O O O O O Si Si Si O O O Si O O O O Si O O O O Si O O O O Si Si O O Si Si O O Si O O O O O Si Si Si Si O O O Si O O O Si O O Hf O O Hf Hf Hf O O O Hf O O O O Hf O O O Hf O O Hf O O O O Hf O Hf O O Hf O O O O O O Hf Hf Hf O Hf Hf O O O Hf Hf O Hf O O O Hf O Hf O O O O O O O O Hf Hf O O Hf O O O Ti O O O O O Zr Zr O Zr O O Ti O O O O Zr Zr O Zr", "tags": "010001100100101110101101100111011110100001101111011100001100000110101010222211121121122122122121222111221222211122111111122211121211212121222211111111111111111111111111", "positions_angstrom": [[2.609, 7.785, 8.172], [0.29, 7.949, 12.77], [5.663, 5.964, 8.389], [4.306, 8.141, 6.224], [8.296, 1.01, 6.06], [8.868, 7.737, 17.081], [9.662, 2.734, 14.132], [8.242, 5.737, 7.384], [5.286, 4.387, 8.323], [9.758, 4.177, 11.566], [10.488, 8.053, 6.338], [6.395, 3.799, 7.313], [7.105, 5.425, 15.963], [2.153, 3.563, 5.604], [5.301, 3.764, 9.78], [1.1, 9.662, 9.497], [5.095, 8.427, 16.031], [8.825, 5.439, 5.897], [1.266, 8.105, 9.048], [3.838, 4.085, 7.661], [4.238, 1.414, 9.481], [1.811, 5.854, 12.783], [0.274, 1.742, 5.894], [0.152, 2.816, 15.411], [7.75, 8.786, 11.871], [6.728, 1.001, 6.39], [0.624, 3.317, 6.138], [6.696, 10.009, 11.839], [7.613, 6.85, 9.71], [9.586, 0.412, 10.739], [6.477, 1.127, 8.018], [5.459, 0.428, 9.069], [10.35, 3.88, 13.113], [6.258, 10.379, 10.331], [6.59, 8.903, 15.736], [6.797, 8.0, 7.408], [1.112, 3.358, 9.243], [1.538, 8.068, 5.82], [9.853, 0.628, 8.088], [2.889, 5.972, 6.148], [6.051, 10.086, 5.967], [1.584, 7.258, 12.01], [0.981, 1.796, 9.595], [4.785, 4.361, 5.244], [4.186, 1.362, 14.01], [2.637, 3.603, 9.736], [4.008, 2.863, 10.171], [0.124, 0.449, 9.487], [9.567, 6.902, 5.6], [0.243, 4.232, 10.299], [8.911, 1.345, 11.874], [0.244, 8.802, 14.138], [9.976, 4.324, 5.568], [4.895, 9.647, 8.288], [7.15, 6.618, 8.201], [6.222, 2.207, 5.407], [10.577, 10.533, 16.488], [1.253, 7.204, 10.404], [7.487, 4.775, 5.135], [0.604, 3.731, 7.692], [3.409, 4.463, 6.127], [5.507, 8.925, 6.97], [6.265, 3.812, 5.693], [3.283, 1.984, 12.788], [2.892, 8.165, 12.266], [0.049, 7.833, 7.989], [8.784, 2.893, 11.348], [2.859, 7.511, 6.588], [1.526, 9.837, 14.182], [9.984, 9.557, 5.989], [3.893, 9.362, 15.411], [9.77, 0.587, 6.481], [9.058, 3.987, 21.728], [2.065, 9.238, 21.735], [7.308, 10.652, 22.213], [3.808, 1.592, 23.742], [9.462, 2.354, 18.388], [3.725, 1.306, 18.249], [2.166, 4.074, 19.606], [5.56, 2.739, 23.316], [6.97, 3.421, 17.89], [2.724, 0.67, 12.059], [3.813, 9.283, 23.693], [0.496, 1.826, 17.123], [5.299, 3.896, 14.716], [2.061, 6.516, 21.925], [7.311, 6.843, 23.738], [1.797, 2.465, 18.533], [7.309, 5.402, 22.212], [2.06, 3.988, 21.731], [2.338, 2.941, 13.666], [5.563, 3.985, 21.729], [3.809, 10.651, 22.217], [3.714, 7.944, 19.837], [9.059, 9.236, 21.732], [7.493, 6.352, 17.908], [0.311, 6.842, 23.74], [5.558, 1.264, 21.928], [7.31, 1.593, 23.738], [2.862, 4.273, 15.752], [0.286, 6.723, 17.269], [9.24, 5.412, 18.13], [9.059, 2.74, 23.313], [3.811, 4.034, 23.687], [4.743, 6.925, 15.473], [2.062, 7.987, 23.318], [2.06, 1.266, 21.927], [0.309, 1.594, 23.74], [3.812, 6.841, 23.738], [4.112, 2.848, 19.422], [0.185, 7.826, 19.256], [3.84, 5.261, 20.066], [0.31, 10.653, 22.216], [3.81, 5.402, 22.212], [9.059, 8.982, 19.653], [2.211, 10.369, 18.149], [5.736, 4.037, 19.568], [3.718, 6.618, 18.384], [7.307, 2.65, 20.097], [7.221, 7.938, 19.238], [2.493, 1.386, 16.286], [5.561, 7.988, 23.314], [2.06, 2.739, 23.316], [0.309, 9.284, 23.691], [5.499, 9.26, 19.558], [3.802, 10.506, 20.055], [5.505, 5.64, 18.188], [9.06, 1.263, 21.925], [1.876, 9.055, 19.618], [5.558, 9.236, 21.729], [7.506, 1.3, 18.56], [7.292, 10.369, 20.149], [5.561, 6.514, 21.923], [0.304, 4.659, 20.138], [7.307, 9.285, 23.688], [9.124, 5.614, 11.78], [7.31, 4.036, 23.69], [5.415, 9.623, 12.714], [0.307, 4.035, 23.687], [0.31, 5.403, 22.213], [9.06, 7.988, 23.316], [9.061, 6.515, 21.926], [1.981, 5.511, 18.215], [8.98, 3.952, 19.584], [7.583, 1.161, 16.407], [0.32, 5.505, 15.754], [9.255, 9.338, 14.386], [3.609, 2.668, 15.378], [5.615, 0.383, 18.312], [4.841, 2.294, 16.714], [0.674, 8.039, 15.558], [9.809, 1.394, 13.239], [4.924, 8.294, 17.657], [7.642, 6.869, 11.659], [1.448, 4.708, 14.386], [8.176, 3.137, 14.507], [8.409, 9.682, 16.148], [8.705, 10.187, 18.144], [7.401, 5.29, 19.982], [5.84, 5.653, 14.686], [4.135, 2.864, 11.765], [2.144, 7.923, 17.583], [7.462, 0.842, 12.346], [0.259, 10.24, 20.135], [6.755, 3.038, 15.937], [3.517, 9.753, 13.231], [6.393, 6.183, 13.054], [1.938, 9.578, 16.264]]}, "run_times": ["melt and quench of 2 cells with the learned potential PET-MAD, 64 runs (168 atoms): 2,771 to 4,837 s each on 4 vCPUs (AMD EPYC, Intel Xeon).", "r²SCAN relaxation, 128 runs (168 atoms): 106 to 725 s each on 16 vCPUs (AMD EPYC, Intel Xeon).", "HSE06 single point, 4 runs (168 atoms): 511 to 561 s each on 16 vCPUs (AMD EPYC)."]}